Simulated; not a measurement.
{"property": "hyperfine couplings of a paramagnetic defect, as ESR and ENDOR would see them", "host": "monoclinic HfO₂", "formula": "HfO2", "defect": "C on a site of O next to Mg on a site of Hf", "symbol": "C_O–Mg_Hf", "charge": 1, "spin_S": "1/2", "lies_on": "site 2 of O's 2 kinds (3 Hf at a mean 2.08 Å in the crystal)", "method": "Every coupling is calculated by DFT, and not measured, in the plane-wave PAW program VASP 6.6.1 (a patched build), with the tensors as in Szász, Hornos, Marsman and Gali (Phys. Rev. B 88, 075202). Each is under its method's name: the screened hybrid HSE06; DD-PBE0, an unscreened hybrid with a share of 1/ε∞ = 0.22 of exact exchange (with ε∞ from r²SCAN in our DFT code); the meta-GGA r²SCAN; or the GGA PBEsol. With less exact exchange a trapped carrier tends to spread further. The cell has 144 sites, on r²SCAN's lattice from our DFT code, with the Γ point alone, a cutoff of 405 eV and the PAW files C, Hf_sv, Mg_pv and O. The starting structure and the spin came from an earlier search over sites, shapes and spins, in r²SCAN and HSE06 in our DFT code. HSE06 relaxed it at that spin, aiming at forces under 0.05 eV/Å. Each method was then made self-consistent at that one structure and spin, from HSE06's orbitals. The contact term includes VASP's perturbative term for the core's polarisation at C and O, which VASP finds with a GGA's potential in every method. It leaves out the frozen core's polarisation at Hf and Mg. No quadrupole coupling is given for Hf, as the field gradient there depends too much on the PAW file or on spin–orbit coupling. The calculation is scalar-relativistic, with no spin–orbit coupling, and so has no g shift and no orbital term. It has no vibrations either. Nuclear spins, moments and abundances are from EasySpin's table, after Stone (IAEA INDC(NDS)-0658 and 0650).", "lab_check": "For nuclei other than transition-metal guests' own, the method passed its check against 73 measured couplings of 45 centres: HSE06's median error in a coupling's size was 7%, with 65 within 30%. DD-PBE0's was 7%, r²SCAN's 10% and PBEsol's 19%. HSE06's median error in 16 measured quadrupole couplings' sizes was 8%, and 58 of 71 centres had the point group of their source's model. Signs weren't checked, and many of the measured values were read from abstracts or from others' tables. Another 8 measured centres have no finished calculation.", "known_error": "In tests in HSE06 on a few centres, the largest coupling of the atom with the most spin changed by up to 7% in a cell twice as large (5 centres, in SiC, AlN, Si₃N₄ and HfO₂), by up to 3% with a higher cutoff and finer grids (9 centres), and by under 1% when relaxed further (10). In the first two of those tests, weaker couplings changed by up to 11% and 6%. All of those were at the Γ point. For five more centres in smaller cells of InGaZnO₄, In₂O₃ and ZnO, three of them at a mean-value point, the higher cutoff and finer grids changed none by over 4%. In narrower gaps the spin reaches further, and the errors are larger: for Se⁺ in Si, in PBEsol, 512 sites on a mesh changed the nearest Si's coupling by about 20%, and a weaker one by over a factor of two. Each PAW file was tested on a few small radicals or free ions, against all-electron X2C in PySCF in the same functional, with the coupling's operator by our own code. Each isotope below has VASP's error in a for the worst test with s-like spin, and for the worst with pure p or d spin, whose a comes from polarisation alone, where there was such a test. Those errors are percentages of the all-electron HSE06 value, and a positive one lies on the side away from zero. With p or d spin, much of r²SCAN's and PBEsol's difference from HSE06 in a is this error in the core's treatment, so b and the atoms' spins compare the functionals more fairly. The field gradients weren't tested in that way. Quadrupole couplings of B, Zn, Ga, Ge and In may be somewhat off. Searching 61 defects again, with three times the random moves, found a lower state at 7 of their 183 stable charges (4%).", "definitions": "Couplings are for H = S·A·I, with the state's whole spin S, and include the sign of the isotope's magnetic moment. The isotropic part a is the contact term. The axial part b is half of the dipolar principal value of largest size, so an axial tensor has a + 2b along its axis and a − b across it. At g = 2, 28.0 MHz splits a line by 1 mT. Vzz is the electric field gradient's principal value of largest size, and η is |Vxx − Vyy|/|Vzz|. In the methods other than HSE06, b and Vzz are from the principal values whose axes lie nearest to HSE06's. An atom's spin is the net spin, in electrons, of all the space that is nearer to it than to any other atom, so a vacancy's is shared among its neighbours. The parts by angular momentum are those within its PAW sphere, which misses much of a diffuse orbital and can take in some of a neighbour's. Places are in Å from the defect's middle. They and the axes are in the Cartesian frame of the primitive cell below. A small v is a vacancy.", "structure_in_HSE06": {"in_words": "One Mg lies 0.51 Å from a 7-fold site of Hf, with 6 O at 1.97 to 2.46 Å and 1 C at 2.16 Å. One C lies between the sites, with 2 O at 1.41 to 1.43 Å, 1 Mg at 2.16 Å and 2 Hf at 2.40 to 2.66 Å. A 3-fold site of O is empty, 2.43 Å from the Mg and 1.12 Å from the C. Those two atoms are 2.16 Å apart.", "atoms_as_element_x_y_z_spin": ["Mg 1.19 -0.89 -0.14 0.05", "C -0.73 0.09 -0.34 0.60", "O -1.11 -1.26 -0.34 0.12", "O -0.32 0.28 -1.70 0.10", "O 1.46 -2.26 1.25 0.00", "O 1.86 -2.31 -1.43 0.00", "O 2.31 0.41 -1.27 0.00", "O 1.81 0.36 1.44 0.02", "Hf -2.27 1.88 0.14 0.04", "Hf 0.36 1.45 2.45 0.00", "O -1.38 2.44 1.97 0.00", "O -3.00 0.43 -1.25 0.02", "Hf -1.83 -1.12 -2.44 0.01", "O -0.87 -0.06 3.05 0.00", "O -0.97 3.28 -0.55 0.00", "O 1.35 2.97 1.18 0.00"]}, "spin_on_all_atoms_by_element": {"HSE06": {"C": 0.6, "Hf": 0.06, "Mg": 0.05, "O": 0.29}, "DD-PBE0": {"C": 0.59, "Hf": 0.06, "Mg": 0.05, "O": 0.29}, "r²SCAN": {"C": 0.59, "Hf": 0.07, "Mg": 0.05, "O": 0.29}, "PBEsol": {"C": 0.54, "Hf": 0.09, "Mg": 0.05, "O": 0.32}}, "isotopes": {"¹³C": {"I": "1/2", "γ/2π_MHz/T": 10.708, "natural_abundance_percent": 1.07, "tests_on_radicals": {"with s-like spin": {"all_electron_a_in_HSE06_MHz": 288, "VASP's_error_percent": {"HSE06": 1, "r²SCAN": 9, "PBEsol": 5}}, "with pure p spin": {"all_electron_a_in_HSE06_MHz": 83.2, "VASP's_error_percent": {"HSE06": 5, "r²SCAN": 40, "PBEsol": 19}}, "VASP's_error_in_b_in_HSE06_percent": 3}}, "²⁵Mg": {"I": "5/2", "γ/2π_MHz/T": -2.608, "Q_barn": 0.199, "natural_abundance_percent": 10.0, "tests_on_radicals": {"with s-like spin": {"all_electron_a_in_HSE06_MHz": -177, "VASP's_error_percent": {"HSE06": 0, "r²SCAN": -6, "PBEsol": 0}}, "VASP's_error_in_b_in_HSE06_percent": 1}}, "¹⁷⁷Hf": {"I": "7/2", "γ/2π_MHz/T": 1.728, "Q_barn": 3.37, "natural_abundance_percent": 18.6, "tests_on_radicals": {"with pure d spin": "none", "with s-like spin": {"all_electron_a_in_HSE06_MHz": 511, "VASP's_error_percent": {"HSE06": 10, "r²SCAN": 10, "PBEsol": 12}}, "VASP's_error_in_b_in_HSE06_percent": -7}}, "¹⁷O": {"I": "5/2", "γ/2π_MHz/T": -5.774, "Q_barn": -0.0256, "natural_abundance_percent": 0.038, "tests_on_radicals": {"with s-like spin": {"all_electron_a_in_HSE06_MHz": -275, "VASP's_error_percent": {"HSE06": 3, "r²SCAN": 15, "PBEsol": 6}}, "with pure p spin": {"all_electron_a_in_HSE06_MHz": -58.8, "VASP's_error_percent": {"HSE06": 5, "r²SCAN": 69, "PBEsol": 19}}, "VASP's_error_in_b_in_HSE06_percent": 2}}}, "about_the_shells": "No symmetry was imposed on the runs. The approximate point group has those of the crystal's operations that keep the nearby atoms within 0.07 Å (0.2 Å in a flexible network, if its bonds match), and the main spins and their couplings within 15%, in HSE06 or on a mesh if one was run. Spins and tensors are averaged over it, since the supercell and its k-point often have less symmetry than the defect. Where they split like nuclei by more than that, the group found is too low. A shell is the nuclei of one element that lie about as far from the defect's middle and whose principal values match within about 5% of the largest, by symmetry or by chance. Its values are their mean, and its place, neighbours and axis are those of one of them. Only the defect's own atoms, those with the most spin and the most strongly coupled are given, and none that lies nearly as close to the defect's image in the next cell. The values are for one frozen structure, whose spin can be gathered on fewer atoms than ESR finds. A real centre that hops or tunnels between like distortions shows their average, and one on another of the host's sites may differ.", "approximate_point_group": "C1", "shells": [{"nucleus": "¹³C", "count": 1, "role": "the defect's own and the one with the most spin in HSE06", "place_Å": "-0.73 0.09 -0.34", "neighbours": "2 O at 1.41 to 1.43 Å, 1 Mg at 2.16 Å and 2 Hf at 2.40 to 2.66 Å", "spin_on_each_atom": {"HSE06": 0.598, "DD-PBE0": 0.594, "r²SCAN": 0.594, "PBEsol": 0.542}, "spin_in_its_sphere_in_HSE06": {"s": 0.024, "p": 0.337}, "isotropic_a_MHz": {"HSE06": 87.7, "DD-PBE0": 84.0, "r²SCAN": 137, "PBEsol": 57.2}, "core's_part_of_a_in_HSE06_MHz": -76.3, "axial_b_MHz": {"HSE06": 68.0, "DD-PBE0": 67.5, "r²SCAN": 70.7, "PBEsol": 60.2}, "principal_values_in_HSE06_MHz": [224, 21.2, 18.2], "axis_of_b_in_HSE06": "0.93 -0.24 0.29"}, {"nucleus": "²⁵Mg", "count": 1, "role": "the defect's own", "place_Å": "1.19 -0.89 -0.14", "from_the_nearest_atom_with_the_most_spin_Å": 2.16, "neighbours": "6 O at 1.97 to 2.46 Å and 1 C at 2.16 Å", "spin_on_each_atom": {"HSE06": 0.049, "DD-PBE0": 0.049, "r²SCAN": 0.048, "PBEsol": 0.048}, "spin_in_its_sphere_in_HSE06": {"s": 0.006, "p": 0.008, "d": 0.006}, "isotropic_a_MHz": {"HSE06": -14.5, "DD-PBE0": -14.5, "r²SCAN": -13.5, "PBEsol": -15.1}, "axial_b_MHz": {"HSE06": -1.88, "DD-PBE0": -1.86, "r²SCAN": -1.94, "PBEsol": -1.66}, "principal_values_in_HSE06_MHz": [-18.2, -12.6, -12.6], "axis_of_b_in_HSE06": "0.76 -0.65 -0.09", "quadrupole_coupling_eQVzz/h_MHz": {"HSE06": 10.7, "DD-PBE0": 10.7, "r²SCAN": 10.8, "PBEsol": 10.2}, "η_in_HSE06": 0.42}, {"nucleus": "¹⁷⁷Hf", "count": 1, "place_Å": "-2.27 1.88 0.14", "from_the_nearest_atom_with_the_most_spin_Å": 2.4, "neighbours": "6 O at 2.03 to 2.23 Å and 1 C at 2.40 Å", "spin_on_each_atom": {"HSE06": 0.044, "DD-PBE0": 0.044, "r²SCAN": 0.044, "PBEsol": 0.05}, "spin_in_its_sphere_in_HSE06": {"s": 0.002, "p": 0.003, "d": 0.034}, "isotropic_a_MHz": {"HSE06": 69.9, "DD-PBE0": 70.2, "r²SCAN": 63.8, "PBEsol": 70.1}, "axial_b_MHz": {"HSE06": 5.96, "DD-PBE0": 6.01, "r²SCAN": 5.5, "PBEsol": 6.0}, "principal_values_in_HSE06_MHz": [81.8, 64.4, 63.5], "axis_of_b_in_HSE06": "0.71 -0.69 -0.17"}, {"nucleus": "¹⁷O", "count": 1, "place_Å": "-1.11 -1.26 -0.34", "from_the_nearest_atom_with_the_most_spin_Å": 1.41, "neighbours": "1 C at 1.41 Å, 2 Hf at 2.22 to 2.42 Å and 1 Mg at 2.34 Å", "spin_on_each_atom": {"HSE06": 0.117, "DD-PBE0": 0.117, "r²SCAN": 0.114, "PBEsol": 0.119}, "spin_in_its_sphere_in_HSE06": {"s": 0.003, "p": 0.088}, "isotropic_a_MHz": {"HSE06": -21.6, "DD-PBE0": -20.4, "r²SCAN": -30.9, "PBEsol": -11.2}, "core's_part_of_a_in_HSE06_MHz": 16.3, "axial_b_MHz": {"HSE06": -21.1, "DD-PBE0": -21.0, "r²SCAN": -19.9, "PBEsol": -20.0}, "principal_values_in_HSE06_MHz": [-63.7, -1.05, 0.03], "axis_of_b_in_HSE06": "0.93 -0.16 0.34", "quadrupole_coupling_eQVzz/h_MHz": {"HSE06": -7.82, "DD-PBE0": -7.78, "r²SCAN": -7.77, "PBEsol": -7.24}, "η_in_HSE06": 0.35}, {"nucleus": "¹⁷O", "count": 1, "place_Å": "-0.32 0.28 -1.70", "from_the_nearest_atom_with_the_most_spin_Å": 1.43, "neighbours": "1 C at 1.43 Å, 2 Hf at 2.19 to 2.21 Å and 1 Mg at 2.46 Å", "spin_on_each_atom": {"HSE06": 0.097, "DD-PBE0": 0.098, "r²SCAN": 0.096, "PBEsol": 0.1}, "spin_in_its_sphere_in_HSE06": {"s": 0.002, "p": 0.069}, "isotropic_a_MHz": {"HSE06": -12.6, "DD-PBE0": -11.8, "r²SCAN": -21.6, "PBEsol": -4.16}, "core's_part_of_a_in_HSE06_MHz": 13.1, "axial_b_MHz": {"HSE06": -17.2, "DD-PBE0": -17.2, "r²SCAN": -16.3, "PBEsol": -16.5}, "principal_values_in_HSE06_MHz": [-47.1, 4.97, 4.25], "axis_of_b_in_HSE06": "0.88 -0.29 0.39", "quadrupole_coupling_eQVzz/h_MHz": {"HSE06": -7.3, "DD-PBE0": -7.27, "r²SCAN": -7.23, "PBEsol": -6.76}, "η_in_HSE06": 0.4}, {"nucleus": "¹⁷⁷Hf", "count": 1, "place_Å": "-1.83 -1.12 -2.44", "from_the_nearest_atom_with_the_most_spin_Å": 2.66, "neighbours": "7 O at 2.01 to 2.27 Å and 1 C at 2.66 Å", "spin_on_each_atom": {"HSE06": 0.005, "DD-PBE0": 0.006, "r²SCAN": 0.007, "PBEsol": 0.012}, "spin_in_its_sphere_in_HSE06": {"s": 0.001, "d": 0.003}, "isotropic_a_MHz": {"HSE06": 22.5, "DD-PBE0": 22.9, "r²SCAN": 20.9, "PBEsol": 25.7}, "axial_b_MHz": {"HSE06": 1.19, "DD-PBE0": 1.21, "r²SCAN": 1.12, "PBEsol": 1.42}, "principal_values_in_HSE06_MHz": [24.8, 22.1, 20.4], "axis_of_b_in_HSE06": "0.63 0.47 0.61"}, {"nucleus": "¹⁷O", "count": 1, "place_Å": "1.81 0.36 1.44", "from_the_nearest_atom_with_the_most_spin_Å": 3.12, "neighbours": "3 Hf at 2.08 to 2.23 Å and 1 Mg at 2.10 Å", "spin_on_each_atom": {"HSE06": 0.024, "DD-PBE0": 0.024, "r²SCAN": 0.024, "PBEsol": 0.027}, "spin_in_its_sphere_in_HSE06": {"s": 0.002, "p": 0.015}, "isotropic_a_MHz": {"HSE06": -13.7, "DD-PBE0": -13.7, "r²SCAN": -15.0, "PBEsol": -13.9}, "core's_part_of_a_in_HSE06_MHz": 2.39, "axial_b_MHz": {"HSE06": -3.29, "DD-PBE0": -3.31, "r²SCAN": -3.5, "PBEsol": -3.42}, "principal_values_in_HSE06_MHz": [-20.3, -10.5, -10.4], "axis_of_b_in_HSE06": "0.80 0.13 0.59", "quadrupole_coupling_eQVzz/h_MHz": {"HSE06": 1.47, "DD-PBE0": 1.46, "r²SCAN": 1.42, "PBEsol": 1.35}, "η_in_HSE06": 0.06}, {"nucleus": "¹⁷O", "count": 1, "place_Å": "-3.00 0.43 -1.25", "from_the_nearest_atom_with_the_most_spin_Å": 2.47, "neighbours": "4 Hf at 2.12 to 2.27 Å and 1 O at 2.42 Å", "spin_on_each_atom": {"HSE06": 0.021, "DD-PBE0": 0.021, "r²SCAN": 0.022, "PBEsol": 0.023}, "spin_in_its_sphere_in_HSE06": {"s": 0.001, "p": 0.011}, "isotropic_a_MHz": {"HSE06": -9.69, "DD-PBE0": -9.54, "r²SCAN": -11.7, "PBEsol": -8.04}, "core's_part_of_a_in_HSE06_MHz": 1.77, "axial_b_MHz": {"HSE06": -2.94, "DD-PBE0": -2.93, "r²SCAN": -3.13, "PBEsol": -2.86}, "principal_values_in_HSE06_MHz": [-15.6, -6.86, -6.65], "axis_of_b_in_HSE06": "0.91 -0.07 0.42", "quadrupole_coupling_eQVzz/h_MHz": {"HSE06": -1.0, "DD-PBE0": -0.99, "r²SCAN": -0.96, "PBEsol": -0.9}, "η_in_HSE06": 0.72}], "agreement_between_methods": {"about": "Each is against HSE06. The overlap is 1 − Σ|s − s′|/Σ(|s| + |s′|) over all atoms, and is 1 where their spins are the same. The counts and the mean are over the shells above that have a principal value of 5 MHz or more in HSE06, and the mean is of the changes' sizes, in the principal value whose axis lies nearest to that of HSE06's largest. DD-PBE0 has nearly HSE06's share of exact exchange in this host, so their agreement is little test.", "DD-PBE0": {"overlap_of_the_atoms'_spins": 1.0, "shells_with_the_same_sign_of_a": "8 of 8", "same_strongest_shell": true, "mean_change_in_the_largest_principal_value_percent": 1}, "r²SCAN": {"overlap_of_the_atoms'_spins": 0.99, "shells_with_the_same_sign_of_a": "8 of 8", "same_strongest_shell": true, "mean_change_in_the_largest_principal_value_percent": 12}, "PBEsol": {"overlap_of_the_atoms'_spins": 0.94, "shells_with_the_same_sign_of_a": "8 of 8", "same_strongest_shell": true, "mean_change_in_the_largest_principal_value_percent": 11}}, "host_crystal": {"space_group": "P2_1/c", "primitive_cell_Å": ["5.1136 0.0000 -0.0068", "0.0000 5.1816 0.0000", "-0.8647 0.0000 5.2237"], "supercell_matrix": [[-1, 2, -1], [1, 2, 1], [2, -1, -1]], "nearest_image_Å": 12.4}, "run_times": ["a rough start in PBEsol or PBEsol+U, an HSE06 relaxation, and the couplings in HSE06 and then in the three other methods, in VASP (144 atoms): 9,260 s on 16 vCPUs (AMD EPYC)."]}